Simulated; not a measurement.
{"molecule": "GeMe2", "what": "The cross section and rate for the ionisation of dimethylgermanium by electrons, with its polarisability, in the gas", "formula": "C2H6Ge", "ligands": {"Me": "methyl"}, "about": "Each species is calculated as one molecule in vacuum, in its lowest form found. Molecules are chosen to fill series, and some have never been made.", "series": ["The ions of MMe2, in the gas", "The ions of GeMeX, in the gas", "The ions of GeX2, in the gas", "The ions of GeHₙMe2, in the gas", "The ions of GeH₂₋ₙMeₙ, in the gas", "The ions of GeMeₙ, in the gas", "The ions of GeMe₂₋ₙEtₙ, in the gas", "The ions of GeMe₂₋ₙ(vinyl)ₙ, in the gas", "The ions of GeMe₂₋ₙ(SiH3)ₙ, in the gas", "The ions of GeMe2Fₙ, in the gas", "The ions of GeMe₂₋ₙFₙ, in the gas", "The ions of GeMe2Clₙ, in the gas", "The ions of GeMe₂₋ₙClₙ, in the gas", "The ions of GeMe2Brₙ, in the gas", "The ions of GeMe₂₋ₙBrₙ, in the gas", "The ions of GeMe2Iₙ, in the gas", "The ions of GeMe₂₋ₙIₙ, in the gas", "The ions of GeMe2(NH2)ₙ, in the gas", "The ions of GeMe₂₋ₙ(NH2)ₙ, in the gas", "The ions of GeMe₂₋ₙ(NMe2)ₙ, in the gas", "The ions of GeMe2(OH)ₙ, in the gas", "The ions of GeMe₂₋ₙ(OH)ₙ, in the gas", "The ions of GeMe2(OMe)ₙ, in the gas", "The ions of GeMe₂₋ₙ(OMe)ₙ, in the gas"], "method": {"structure": "The lowest form found of the neutral, a singlet, from starts that the learned potential OrbMol-v2 proposed. It was relaxed in ωB97X-D3(BJ), in PySCF.", "cross_section": "The binary-encounter-Bethe (BEB) model of Kim and Rudd (Phys. Rev. A 50, 3954), a formula with no fitted constant, on the binding and kinetic energies of Hartree–Fock orbitals from PySCF 2.15.1. Those are in def2-TZVP. The level with the largest share (96%) of the orbital that ωB97X-D3(BJ)'s ion lacks is moved to ωB97M-V's vertical ionisation energy, as is any that lies above that, and the others keep Hartree–Fock's energies, which are often too deep. The rates depend strongly on those levels, so they're rougher than the peak. It's the total over all the ions that a collision gives, but leaves out excitation followed by autoionisation. Orbitals of like energies are listed together. Atoms beyond Ne have that basis uncontracted, and SBKJC core potentials, after Huo and Kim (Chem. Phys. Lett. 319, 576). Ionisation from those cores is left out.", "on_G₀W₀'s_levels": "The same sum, on ωB97X-D3(BJ)'s orbitals in that basis, with their binding energies from PySCF's G₀W₀ (density-fitted, by analytic continuation), and with no level moved. Each estimates a band of the photoelectron spectrum, without spin–orbit coupling, though beyond about 20 eV a real band often breaks up into satellites. Levels that DFT puts deeper than 40 eV only keep DFT's energies, and are marked so. A level's make-up is Löwdin's, in the free atoms' orbitals.", "dipole_and_polarisability": "ωB97M-V without its VV10 term, in PySCF, with all electrons in x2c-TZVPPall and diffuse functions. The polarisability is the electronic part alone, from the dipole in small static fields."}, "checks_against_measurements": ["On 13 measured peak cross sections of main-group molecules (etchants, CO2 and halides of Si, Ga, Ge and Sn), BEB on Hartree–Fock's levels is off by a mean of 1.54 Å² (20.6%), and it misses the limits that were set beforehand (20% in values, 50% in their differences, and 85% of those with the right sign). Its mean signed error is -9.8%, and its largest is 3.71 Å². Its differences between related molecules are 38% off, and 10 of the 11 that are clearly not zero have the right sign. On those 13, BEB on G₀W₀'s levels is off by 22.7%, and misses the limits too. On 7 more (alcohols, oxides of nitrogen and C2H2), which are too few to judge, the two are off by 12.5% and 20.6%, or 16.1% and 19.5% with a rough value for SiMe4.", "The rates, and the cross sections away from the peak, aren't checked.", "On 240 measured photoelectron bands up to 20 eV, of 50 small closed-shell molecules with no metal (matched in order), G₀W₀ is off by a mean of 0.24 eV (1.6%) and at most 1.0 eV, which passes the limit of 3% that was set beforehand. On 58 measured first bands of closed shells, many with heavy atoms, G₀W₀ is off by a mean of 0.15 eV (1.3%) and at most 0.5 eV, which passes the limit of 3% that was set beforehand. Radicals' aren't checked.", "On 16 measured polarisabilities (of hydrides, halides, three metallocenes and OsO4), ωB97M-V is off by a mean of 0.31 Å³ (3.6%), which passes the limit of 6% that was set beforehand, as do its trends. It had no case like this one, so this counts as unchecked."], "doubts": ["Some of these results are doubtful; see the notes after them."], "vertical_ionisation_energy_eV": {"ωB97M-V": 8.25, "PBE0-D3(BJ)": 8.16, "r²SCAN-D4": 8.15, "B2GP-PLYP-D3(BJ)": 8.24, "CCSD(T)": 8.39}, "Hartree–Fock_orbitals_[binding_eV,kinetic_eV,electrons]": [[8.3, 17.8, 2, "moved to the ionisation energy"], [10.9, 26.3, 2], [14.5, 26.1, 4], [15.2, 23.8, 4], [16.8, 16.7, 2], [24.8, 33.3, 2], [25.8, 29.4, 2], [304.8, 435.9, 4]], "BEB_cross_section_Å²": {"10 eV": 0.521, "12 eV": 1.2, "15 eV": 2.25, "20 eV": 4.64, "30 eV": 7.71, "50 eV": 9.83, "70 eV": 10.0, "100 eV": 9.42, "200 eV": 7.11, "500 eV": 4.02, "1000 eV": 2.4}, "its_peak": {"eV": 64, "Å²": 10.0}, "BEB_rate_coefficient_for_Maxwellian_electrons_m³_per_s": {"kT = 2 eV": {"value": 6.1e-16, "with_the_methods'_highest_and_lowest_ionisation_energies": [5.6e-16, 6.4e-16]}, "kT = 3 eV": {"value": 3.6e-15, "with_the_methods'_highest_and_lowest_ionisation_energies": [3.4e-15, 3.8e-15]}, "kT = 5 eV": {"value": 1.9e-14, "with_the_methods'_highest_and_lowest_ionisation_energies": [1.8e-14, 1.9e-14]}, "kT = 10 eV": {"value": 8.2e-14, "with_the_methods'_highest_and_lowest_ionisation_energies": [8e-14, 8.3e-14]}}, "on_G₀W₀'s_levels": {"G₀W₀_levels_[binding_eV,kinetic_eV,electrons,make-up]": [[8.4, 19.2, 2, "48% Ge 4p, 22% Ge 4s"], [10.4, 27.0, 2, "67% C 2p, 21% Ge 4p"], [13.8, 26.6, 4, "58% C 2p, 38% H 1s"], [14.4, 24.1, 4, "58% C 2p, 36% H 1s"], [15.7, 16.8, 2, "46% Ge 4s, 43% C 2p"], [21.8, 34.2, 2, "52% C 2s, 40% H 1s"], [22.6, 29.5, 2, "49% C 2s, 35% H 1s"], [278.9, 435.5, 4, "99% C 1s", "DFT's"]], "BEB_cross_section_Å²": {"10 eV": 0.45, "12 eV": 1.18, "15 eV": 2.42, "20 eV": 5.06, "30 eV": 8.41, "50 eV": 10.6, "70 eV": 10.8, "100 eV": 10.1, "200 eV": 7.59, "500 eV": 4.27, "1000 eV": 2.54}, "its_peak": {"eV": 62, "Å²": 10.8}, "BEB_rate_coefficient_for_Maxwellian_electrons_m³_per_s": {"kT = 2 eV": 5.9e-16, "kT = 3 eV": 3.7e-15, "kT = 5 eV": 2e-14, "kT = 10 eV": 8.8e-14}, "agreement": "Its first level, at 8.37 eV, is 1% above ωB97M-V's vertical ionisation energy. Its peak is 8% above that on Hartree–Fock's levels, and its rate at kT = 3 eV is 2% above theirs."}, "in_ωB97M-V": {"dipole_moment_D": 0.68, "mean_polarisability_Å³": 9.48}, "atoms_in_ωB97X-D3(BJ)_Å": "Ge 0.000 0.000 0.000; C 1.918 0.527 -0.061; H 2.450 -0.106 -0.780; H 2.378 0.348 0.918; H 2.065 1.573 -0.334; C 0.345 -1.899 0.486; H 0.952 -2.370 -0.296; H -0.569 -2.479 0.620; H 0.932 -1.943 1.410", "notes_on_the_results": {"doubts": ["GeMe2 keeps 1 imaginary mode, of up to 65i cm⁻¹, which pushing the atoms that way didn't remove."]}, "run_times": ["ωB97X-D3(BJ) relaxations of a neutral species, with its vibrations, and its single points in four functionals and with spin–orbit coupling, and its ions at that structure, its Hartree–Fock orbitals and its dipole in small fields, in PySCF (9 atoms): 446 s on 4 vCPUs (AMD EPYC).", "ωB97X-D3(BJ) single points of a neutral and its cation, with the neutral's Hartree–Fock orbitals and G0W0 levels, in PySCF (9 atoms): 23 s on 4 vCPUs (Intel Xeon)."]}